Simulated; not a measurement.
{"formula": "La2ScTiS6", "space_group": "P2_1/c", "property": "altermagnetism and spin splitting", "method": {"name": "r²SCAN", "program": "dft", "known_error": "Its classing of a given order agreed with a second analysis for all 137 antiferromagnets in our tests, so it is as sure as the calculated order and structure."}, "notes": ["These values belong to the calculated collinear order, which may well not be the real one, and another order would have others.", "The remaining notes are on the crystal's structure and ground state.", "r²SCAN can choose the wrong magnetic order, or give one to a crystal that really has none."], "caution": "The crystal's structure or ground state is in some doubt; see the notes after the results.", "structure": {"cell": {"a": 6.5, "b": 7.187, "c": 11.424, "beta": 123.85}, "sites": [["La", "4e", 0.2871, 0.0949, 0.7505], ["Sc", "2a", 0, 0, 0], ["Ti", "2d", 0.5, 0, 0.5], ["S", "4e", 0.1439, 0.0267, 0.2559], ["S", "4e", 0.2388, 0.6881, 0.0541], ["S", "4e", 0.3749, 0.1925, 0.0544]], "relaxed_in": "r²SCAN", "starting_structure": "a calculated one from the Alexandria database"}, "values": {"is_altermagnet": false, "largest_spin_moment_within_a_sphere_μB": 0.71, "best_other_order_less_best_altermagnet_meV_per_magnetic_atom": -6.3}, "ground_state": {"method": "r²SCAN", "program": "dft", "energy_above_hull_meV_per_atom": 12, "magnetic_order": "antiferromagnetic", "kind_of_order_is_decided_in_this_method": false}, "notes_on_the_results": {"notes": ["In the calculated order, spins are parallel out to 6.50 Å, and opposed in half of the Ti–Ti pairs at 6.75 Å and in half at 6.81 Å. The real crystal's pattern can be another.", "It isn't an altermagnet, since a translation takes one spin's atoms to the other's, which makes the two spins' bands the same at every k-point. Of the orders that were searched, the best altermagnet lies 6.3 meV per Ti higher. That compares the best order of each sort on the structure and k-points of the search's rougher runs, and so leaves out what each gains by relaxing.", "The remaining notes are on the crystal's structure and ground state.", "The magnetic order is undecided, since the lowest states are too close to rank with confidence.", "The gap depends on the order: in r²SCAN and on the same k-points, another state, with a net moment of 1.0 μB per formula unit, has a gap that is 0.23 eV narrower.", "Without a U, the gap in r²SCAN of a compound with moments on an open d shell can be several times too narrow."]}}